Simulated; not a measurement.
{"formula": "Mg4PdAg", "space_group": "F-43m", "property": "relaxed structure and formation energy", "method": {"name": "r²SCAN", "program": "dft", "known_error": "On alloys and other crystals with few anions or none in our tests, it missed measured formation enthalpies by 0.05 eV per atom and volumes by 1.5% on average. Its competing phases and elements may have used any of our builds. Put on one zero, their energies agreed within 0.13 meV per atom in nine of ten, but about one magnetic run in fifty ended in another state."}, "notes": ["A learned potential took the relaxation's first steps, and DFT finished it. No distortion of lower symmetry was looked for, except any that an order of spins or orbitals brings, so the crystal may be unstable against one.", "The hull is built from a list of measured and predicted phases of these elements, in the same method. Most of those were relaxed by a learned potential and then loosely by DFT, which in a few left the potential's cell as it was.", "In our tests the cohesive energies of 22 transition metals missed by 0.4 eV per atom on average, and a compound carries its elements' errors in proportion.", "The states at the Fermi level are averaged over about 0.1 eV.", "A label such as Mg1 counts that element's sites, in the structure's order.", "The formation energy is relative to hcp Mg, fcc Pd (ferromagnetic in r²SCAN, unlike the real metal; the moments lower that metal by about 10 meV per Pd atom) and fcc Ag.", "Our list of phases has no other structure of this formula, so none was compared."], "values": {"formation_energy_eV_per_atom": -0.352, "energy_above_hull_meV_per_atom": 0, "cohesive_energy_eV_per_atom": 2.65, "band_gap_eV": 0.0, "states_at_fermi_level_per_eV_per_atom": 0.42, "unenhanced_sommerfeld_coefficient_mJ_per_K2_per_mol_of_atoms": 1.0, "density_g_per_cm3": 4.54, "volume_Å3_per_atom": 19.0, "magnetic_order": "none", "dimensions_of_bonding": 3, "is_polar": false, "nearest_neighbours_Å": {"Mg–Pd": 2.62, "Mg–Ag": 2.79}, "neighbours": {"Mg1": "3 Pd at 2.62 Å, 3 Ag at 2.79 Å and 6 Mg (3 at 3.06 and 3 at 3.17 Å) [icosahedron]", "Mg2": "2 Ag at 2.84 Å, 2 Pd at 3.04 Å and 10 Mg (2 at 3.06, 4 at 3.22 and 4 at 3.38 Å)", "Mg3": "2 Pd at 2.72 Å (163° apart), 2 Ag at 3.13 Å and 10 Mg (2 at 3.17, 4 at 3.22 and 4 at 3.25 Å)", "Pd": "9 Mg (3 at 2.62, 3 at 2.72 and 3 at 3.04 Å) and 3 Pd at 3.25 Å [distorted icosahedron]", "Ag": "9 Mg (3 at 2.79, 3 at 2.84 and 3 at 3.13 Å) and 3 Ag at 3.02 Å [icosahedron]"}, "lowest_mixture_of_other_formulas": [{"formula": "Mg5Pd2", "space_group": "P6_3/mmc", "share_of_atoms": 0.343, "formation_energy_eV_per_atom": -0.468, "structure_is_from": "the Materials Project"}, {"formula": "MgAg", "space_group": "Pm-3m", "share_of_atoms": 0.333, "formation_energy_eV_per_atom": -0.211, "structure_is_from": "the Materials Project"}, {"formula": "Mg26Pd7", "space_group": "Fm-3", "share_of_atoms": 0.324, "formation_energy_eV_per_atom": -0.366, "structure_is_by_analogy": true}], "energy_above_that_mixture_meV_per_atom": -3}, "structure": {"cell": {"a": 12.218}, "sites": [["Mg", "16e", 0.1178, 0.1178, 0.1178], ["Mg", "24f", 0.3044, 0, 0], ["Mg", "24g", 0.5618, 0.25, 0.25], ["Pd", "16e", 0.9059, 0.9059, 0.9059], ["Ag", "16e", 0.3374, 0.3374, 0.3374]], "relaxed_in": "r²SCAN", "before_relaxation": {"source": "a guess, made by putting other elements into another crystal's structure, and relaxing or resizing it with learned potentials", "space_group": "F-43m", "cell": {"a": 12.214}, "sites": [["Mg", "16e", 0.1188, 0.1188, 0.1188], ["Mg", "24f", 0.303, 0, 0], ["Mg", "24g", 0.56, 0.25, 0.25], ["Pd", "16e", 0.9058, 0.9058, 0.9058], ["Ag", "16e", 0.3374, 0.3374, 0.3374]]}}, "notes_on_the_results": {"notes": ["The relaxed crystal is itself among the listed phases, one built by analogy with a form of Tm₄PdAg.", "No lower state came from starting with parallel spins."]}, "run_times": {"relaxation_and_ground_state": ["The learned potential PET-MAD, first guess at the structure, which DFT may not use (24 atoms): 12 s on 4 vCPUs (AMD EPYC).", "r²SCAN single point, 5 runs (24 atoms): from 38 s (4×4×4 k-mesh, spin-polarised, light settings) to 88 s (6×6×6 k-mesh) on 4 vCPUs (Intel Xeon), summing to 5.1 min.", "r²SCAN relaxation (24 atoms, 5×5×5 k-mesh, 4 steps): 22 s on 16 vCPUs (Intel Xeon).", "r²SCAN single point with band energies (24 atoms, 5×5×5 k-mesh, bands at 29 k-points): 15 s on 16 vCPUs (Intel Xeon).", "Together these used 31 vCPU-minutes."]}}